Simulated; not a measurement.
{"formula": "Sc9In3O2", "space_group": "P-3m1", "property": "magnetic moments under pressure", "method": {"name": "r²SCAN, from cells of slightly less and more volume with the shape and atoms relaxed, at 0 K", "program": "dft", "known_error": "In our tests of r²SCAN on three strongly magnetic metals, the net moment's fall with pressure was within 12% of the measured one in two of them, but three times too small in YFe₂, and in 29 crystals whose d ln m/d ln V was 1 or more, another meta-GGA found no magnetic order in half, and typically differed by a factor of two in the rest."}, "notes": ["The remaining notes are on the crystal's structure and ground state.", "r²SCAN can give a metal moments that are too large, or that the real one lacks, and can choose the wrong order."], "structure": {"cell": {"a": 6.321, "c": 7.745}, "sites": [["Sc", "3e", 0.5, 0, 0], ["Sc", "6i", 0.1665, 0.8335, 0.3329], ["In", "1a", 0, 0, 0], ["In", "2d", "1/3", "2/3", 0.6663], ["O", "2d", "1/3", "2/3", 0.1608]], "relaxed_in": "r²SCAN", "starting_structure": "a calculated one from the Alexandria database"}, "values": {"log_moment_slope_with_log_volume": 1.28, "hydrostatic_bulk_modulus_GPa": 88.2}, "ground_state": {"method": "r²SCAN", "program": "dft", "energy_above_hull_meV_per_atom": 9, "magnetic_order": "ferromagnetic"}, "notes_on_the_results": {"notes": ["With 2% less and more volume (steps of 0.02 in ln V), and the shape and atoms relaxed, in the same magnetic order, the pressure changes by +1.84 and −1.69 GPa, which is a bulk modulus of 88.2 GPa. Each 1% of volume changes a by 0.34% and c by 0.33%.", "The integral of the spin density's size, which is 0.30 μB per atom, changes by −2.25% when squeezed and by +2.88% when stretched, so d ln m/d ln V is 1.28. The net moment changes by −0.135 and +0.145 μB per formula unit."]}, "run_times": {"this_property": ["r²SCAN relaxation in a fixed cell, 5 runs (14 atoms, 448 k-points, spin-polarised): from 42 s (2 steps) to 52 s (3 steps) on 16 vCPUs (AMD EPYC), summing to 4.0 min."]}}